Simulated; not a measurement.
{"formula": "C20H10CoN12", "space_group": "P-1", "property": "magnetic ordering temperature, exchange couplings and magnons", "method": {"name": "r²SCAN+rVV10 fit to collinear orders' energies, with a classical Monte Carlo", "program": "The DFT code and UppASD 6.0.2", "known_error": "On insulators in our tests, it came within a quarter of the measured ordering temperature for 8 of 17, and was mostly too high."}, "notes": ["The couplings are from the energies of collinear orders, with the relaxed crystal held. 12 runs were made, in cells of up to 86 atoms. The k-meshes have 12 to 18 points.", "The Curie–Weiss temperature is much rougher than an ordering temperature, and can have the wrong sign where couplings compete.", "A coupling's neighbours are the number of such pairs that an atom of its first site has, on average.", "With the same couplings, quantum spins S would have mean-field and Curie–Weiss temperatures (S + 1)/S times as large as these classical ones.", "The remaining notes are on the crystal's structure and ground state.", "Without a U, the gap in r²SCAN+rVV10 of a compound with moments on an open d shell can be several times too narrow.", "r²SCAN+rVV10 can choose the wrong magnetic order, or give one to a crystal that really has none."], "caution": "Some of these results are doubtful; see the notes after them.", "values": {"neel_temperature_K": 1.1, "mean_field_temperature_K": 8.2, "curie_weiss_temperature_K": -8.2, "model_keeps_the_order": true, "magnon_bandwidth_meV": 1.4, "fastest_magnon_speed_km_per_s": 1.5, "mean_spins_with_what_they_induce_μB": {"Co": 3.0}, "chief_couplings": [{"pair": "Co–Co", "distance_Å": 7.15, "neighbours": 2, "spins": "opposed", "J_meV": -1.04}, {"pair": "Co–Co", "distance_Å": 7.85, "neighbours": 2, "spins": "opposed", "J_meV": -0.02}]}, "structure": {"cell": {"a": 7.148, "b": 7.852, "c": 9.207, "alpha": 75.11, "beta": 79.86, "gamma": 89.29}, "sites": [["Co", "1a", 0, 0, 0], ["C", "2i", 0.0591, 0.663, 0.7705], ["C", "2i", 0.1051, 0.5525, 0.6755], ["C", "2i", 0.1159, 0.8408, 0.7098], ["C", "2i", 0.2047, 0.6143, 0.5243], ["C", "2i", 0.2139, 0.9002, 0.5588], ["C", "2i", 0.261, 0.7892, 0.4623], ["C", "2i", 0.3136, 0.7219, 0.0957], ["C", "2i", 0.3507, 0.2741, 0.9229], ["C", "2i", 0.4601, 0.4523, 0.2061], ["C", "2i", 0.4762, 0.6312, 0.1289], ["N", "2i", 0.0987, 0.9841, 0.7705], ["N", "2i", 0.1784, 0.1227, 0.6673], ["N", "2i", 0.182, 0.8037, 0.0681], ["N", "2i", 0.2128, 0.1867, 0.9704], ["N", "2i", 0.2474, 0.0749, 0.5407], ["N", "2i", 0.4371, 0.3037, 0.2691], ["H", "2i", -0.0169, 0.6153, 0.8863], ["H", "2i", 0.0664, 0.4134, 0.717], ["H", "2i", 0.2372, 0.5204, 0.4561], ["H", "2i", 0.3185, 0.1657, 0.4453], ["H", "2i", 0.3375, 0.8383, 0.3467]], "relaxed_in": "r²SCAN+rVV10", "starting_structure": "a measured one from the Crystallography Open Database"}, "ground_state": {"method": "r²SCAN+rVV10", "program": "dft", "energy_above_hull_meV_per_atom": 325, "magnetic_order": "antiferromagnetic"}, "notes_on_the_results": {"notes": ["They are fitted to E = −Σ J e·e over pairs of unit vectors, so a positive J favours parallel spins. There are 3 couplings, out to 9.2 Å, which take in those of longer bonds. Of the couplings, 1 is too small to tell from none, and taken as none. The fit misses the energies by 0.00 meV per spin, where those energies span 2.1 meV per spin.", "All of one atom's couplings add up to: Co +2.13 meV. In such a sum each counts as positive where it favours this order. In the model, parallel spins lie 2.1 meV per spin above this order, with the structure held.", "In the model this order is stable against every small turn, so no spiral, canting or other order lies lower.", "In one direction its order has next to no stiffness, since its layers or chains are hardly coupled or since couplings cancel, and a lone layer or chain of such spins never quite orders. So the Monte Carlo's figure is only an estimate: the temperature at which the order spreads across the finite sample that was simulated, or across one of its layers. Whether and where the real crystal orders would depend on its anisotropy and on quantum fluctuations, which are left out.", "The magnons are from linear spin-wave theory without anisotropy. The long waves' speed in the slowest direction couldn't be settled.", "The remaining notes are on the crystal's structure and ground state.", "Its volume ends 6% smaller than in the measured structure from which it began. The calculation leaves out thermal and zero-point expansion."]}, "run_times": {"this_property": ["r²SCAN+rVV10 single point, 12 runs (86 atoms, spin-polarised): from 20 s (12 k-points) to 51 s (18 k-points) on 16 vCPUs (AMD EPYC), summing to 6.2 min.", "UppASD, classical Heisenberg Monte Carlo temperature scan with the model's ground state and spin waves (2 spins and 4 couplings per cell, supercells of some thousands of spins): 24 s on 16 vCPUs (Intel Xeon).", "Together these used 1.7 vCPU-hours."]}}